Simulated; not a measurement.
{"formula": "CaZn2P2", "space_group": "P-3m1", "property": "relaxed structure and ground state", "method": {"name": "HSEsol", "program": "dft", "in_general": "The crystal is relaxed with density functional theory in a plane-wave PAW code, using HSEsol, a hybrid of PBEsol with a quarter of exact exchange at short range, with spin. DFT starts from a learned potential's guess (PET-MAD or PET-OMat) where that lies near the starting structure, and from the starting structure too where the guess goes far. A few collinear magnetic orders are tried wherever a moment survives, and the relaxation keeps the starting symmetry unless such an order lowers it. All this is at 0 K, for perfectly ordered crystals, without zero-point energy, spin–orbit coupling, a Hubbard U or long-range dispersion forces. Here r²SCAN relaxes each crystal first and searches its magnetic orders. HSEsol then relaxes it again on a coarser k-mesh, and its energy is corrected to the usual mesh by the change that r²SCAN shows between the two. In HSE06, where we tested it, that leaves an error of about 2 meV per atom in an insulator, and up to 20 in a metal. Where both functionals give a crystal no moments and a gap of over 0.15 eV, and r²SCAN shows that the coarser mesh displaces its structure, that is corrected in the same way.", "caveats": ["HSEsol keeps HSE06's screening length, which HSE06's authors chose partly by its agreement with 13 solids' measured band gaps, and this crystal may have been among them."]}, "structure": {"cell": {"a": 3.997, "c": 6.756}, "sites": [["Ca", "1a", 0, 0, 0], ["Zn", "2d", "1/3", "2/3", 0.3673], ["P", "2d", "1/3", "2/3", 0.7382]], "relaxed_in": "HSEsol", "starting_structure": "a measured one from the Crystallography Open Database", "before_relaxation": {"space_group": "P-3m1", "cell": {"a": 4.038, "c": 6.836}, "sites": [["Ca", "1a", 0, 0, 0], ["Zn", "2d", "1/3", "2/3", 0.3682], ["P", "2d", "1/3", "2/3", 0.7394]]}}, "values": {"volume_Å3_per_atom": 18.69, "density_g_per_cm3": 4.14, "formation_energy_eV_per_atom": -0.813, "band_gap_eV": 1.43, "least_direct_gap_eV": 1.88, "magnetic_order": "none"}, "measured": ["Measured at an unlisted temperature: a = 4.038 Å and c = 6.836 Å (Zeitschrift für Naturforschung B 32, 753, 1977; COD 7221217). The relaxed volume is 3.2% smaller. In the measured cell, the relaxed fractional coordinates put every atom within 0.01 Å of its measured place."], "notes_on_the_results": {"notes": ["Relaxed CaZn₂P₂: space group P-3m1, 5 atoms in the primitive cell, 18.69 Å³ per atom, 4.14 g/cm³", "Neighbours: Ca has 6 P at 2.91 Å [CaP₆ octahedron, angles 87 to 93°]. Zn has 4 P (3 at 2.42 and 1 at 2.51 Å) and 3 Zn at 2.92 Å [ZnP₄ tetrahedron]. P has 4 Zn (3 at 2.42 and 1 at 2.51 Å) and 3 Ca at 2.91 Å. The shortest Ca–Zn distance is 3.39 Å and Ca–Ca 4.00 Å.", "Formation energy: −0.813 eV per atom, from fcc Ca (space group Fm-3m), hcp Zn (space group P6_3/mmc) and black P (space group Cmce; measured enthalpies usually start from red P or else from white P, which lies higher).", "Magnetism: no moments.", "r²SCAN had relaxed the crystal to 19.00 Å³ per atom.", "Band gap (HSEsol): 1.43 eV, indirect, from Γ to M. The least direct gap is 1.88 eV, at Γ. On this structure r²SCAN's gap is 1.10 eV, and its least direct gap is 1.46 eV."]}, "run_times": {"this_calculation": ["r²SCAN single point, 4 runs (5 atoms): from 3 s (75 k-points) to 8 s (144 k-points, spin-polarised) on 4 vCPUs (AMD EPYC), summing to 22 s.", "r²SCAN relaxation (5 atoms, 144 k-points, 4 steps): 7 s on 4 vCPUs (AMD EPYC).", "HSEsol relaxation (5 atoms, 75 k-points, 4 steps): 30 s on 16 vCPUs (AMD EPYC).", "r²SCAN single point with band energies, 2 runs (5 atoms, 144 k-points): 3 s (bands at 9 k-points) and 4 s (bands at 76 k-points) on 4 vCPUs (AMD EPYC).", "HSEsol single point with band energies (5 atoms, 196 k-points, bands at 3 k-points): 51 s on 16 vCPUs (AMD EPYC).", "Together these used 24 vCPU-minutes."]}}